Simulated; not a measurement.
{"formula": "Au4Sn3Bi", "space_group": "Cmmm", "property": "optical response and colour of a metal", "method": {"name": "r²SCAN", "program": "dft", "known_error": "In our tests on 21 metals, its reflectance near 633 nm missed the measured one by 4 percentage points in the median, but by 19 to 28 in copper, TiN and AuAl₂, and in an earlier test by 38 in VN."}, "notes": ["The spectrum is that of independent particles, without local fields or spin–orbit coupling. The free electrons' damping isn't calculated, but taken as 0.1 eV. The transitions between bands are smeared by 0.1 eV, and their lifetimes, which would smooth peaks and dips, are left out.", "A reflectance is a flat surface's at normal incidence, and the colour is that of its mirror reflection in daylight. They and ε are means over polarisations. The film is free-standing and has that mean ε, and the sunlight is AM1.5G. The sphere is far smaller than the wavelength, and a value for a range is a mean over photon energy. The dip is the lowest clear local minimum from 390 to 750 nm, and its place is only rough.", "r²SCAN puts the filled d bands of Au too high, so any transitions from them begin too low, in a true metal by some tenths of an eV.", "The lowest plasmon is taken as the first energy at which ε₁ rises through zero with an ε₂ under 2, or under 5 if that zero is sharp. The strongest peak of energy loss can lie far higher. Over 8 eV ε₁ often grazes zero, so the plasmon can be many eV wide, and another zero could have counted. Its energy hasn't been tested against measurement."], "values": {"unscreened_plasma_energy_of_free_electrons_eV": 8.61, "least_unscreened_plasma_energy_over_polarisations_eV": 8.47, "polarisation_of_plasmon_and_onset": "none, as they are those of the mean ε", "lowest_plasmon_eV": 10.01, "interband_onset_eV": null, "reflectance_percent": {"450 nm": 85, "550 nm": 81, "633 nm": 80, "650 nm": 80}, "permittivity_at_633_nm": {"ε1": -26, "ε2": 22}, "dip_in_reflectance": {"wavelength_nm": 590, "reflectance_percent": 79}, "interband_ε2": {"0.5 eV": 96, "0.75 eV": 44, "1 eV": 28, "1.25 eV": 24, "1.5 eV": 23, "2 eV": 20, "3 eV": 5.2, "5 eV": 3.0}, "plasmonic_quality_−ε1/ε2_at_633_nm": 1.2, "colour_CIELAB": {"L*": 92, "a*": -1, "b*": -3, "C*": 3}, "sunlight_absorbed_by_an_opaque_piece_percent": 14, "daylight_through_a_10_nm_film_percent": 15, "width_of_hyperbolic_range_eV": 0.0, "absorption_of_a_small_sphere_in_water_um2_per_um3": {"400 to 700 nm": 6.5, "700 to 1350 nm": 1.7}, "mean_interband_ε2_from_800_to_2500_nm": 37}, "structure": {"cell": {"a": 8.017, "b": 11.482, "c": 4.109}, "sites": [["Au", "4g", 0.2625, 0, 0], ["Au", "4j", 0, 0.256, 0.5], ["Sn", "2c", 0.5, 0, 0.5], ["Sn", "4e", 0.25, 0.25, 0], ["Bi", "2d", 0, 0, 0.5]], "relaxed_in": "r²SCAN", "starting_structure": "a calculated one from the Alexandria database"}, "ground_state": {"method": "r²SCAN", "program": "dft", "energy_above_hull_meV_per_atom": 44, "magnetic_order": "none"}, "notes_on_the_results": {"notes": ["The free electrons' plasma energy is 8.61 eV (8.7 along a, 8.5 along b and 8.6 along c). With the transitions between bands, the lowest plasmon lies at 10.01 eV, where the mean ε₁ rises through zero and ε₂, with the free electrons' part, is 1.2.", "Up to 8 eV, the mean ε₂ of the transitions between bands has a local peak of 3.1 at 5.2 eV. It is already over 1 at 0.3 eV, the lowest energy that is looked at, so no onset is given. A clear window, in which it stays under 1 just above the plasmon, is looked for only where the plasmon lies under 5 eV.", "The absorption of a small sphere of it in water has no strong, clear peak between 0.5 and 5 eV, but rises to 172 μm² per μm³ by 5 eV. The sphere's plasmon needs ε₁ near −3.5 and a small ε₂."]}, "run_times": {"this_property": ["r²SCAN single point with independent-particle optics (8 atoms, 324 k-points, 124 bands, k·p interpolation between the k-points): 2.8 min on 4 vCPUs (AMD EPYC)."]}}